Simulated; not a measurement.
{"formula": "K3Sc2USe6", "space_group": "C2/m", "property": "relaxed structure and formation energy", "method": {"name": "r²SCAN+rVV10", "program": "dft", "known_error": "On compounds of Pa to Cm in our tests, with or without rVV10, it missed over 50 measured formation enthalpies by 0.07 to 0.08 eV per atom and 147 volumes by 2.2% on average. Its competing phases and elements may have used any of our builds. Put on one zero, their energies agreed within 0.13 meV per atom in nine of ten, but about one magnetic run in fifty ended in another state."}, "notes": ["A learned potential took the relaxation's first steps, and DFT finished it. No distortion of lower symmetry was looked for, except any that an order of spins or orbitals brings, so the crystal may be unstable against one.", "The hull is built from a list of measured and predicted phases of these elements, in the same method. Most of those were relaxed by a learned potential and then loosely by DFT, which in a few left the potential's cell as it was.", "In our tests the cohesive energies of 22 transition metals missed by 0.4 eV per atom on average, and a compound carries its elements' errors in proportion.", "In our tests the cohesive energies of Th to Cm missed by up to 1 eV per atom.", "A label such as K1 counts that element's sites, in the structure's order.", "The formation energy is relative to bcc K, hcp Sc (ferromagnetic in r²SCAN+rVV10, unlike the real metal; the moments lower that metal by about 40 meV per Sc atom), α-U and trigonal Se.", "Our list of phases has no other structure of this formula, so none was compared.", "A partly filled 5f shell has several states in r²SCAN, and a calculation can end in one that is up to 0.1 eV per atom above the lowest, with another gap and another ranking of the magnetic orders.", "The moments on uranium are the spins alone, without the orbital moment, which opposes the spin and is usually as large or larger. The real moments on uranium, and their order, may be quite different, or they may vanish.", "Uranium has no stable isotope, so this crystal is radioactive.", "Its gap is called direct or indirect in the zone of the magnetic cell, which is twice as large as the crystal's primitive cell and folds its bands. r²SCAN puts the filled 5f levels of uranium too high and the empty ones too low, so the real gap may be much wider than r²SCAN's.", "r²SCAN+rVV10 can choose the wrong magnetic order, or give one to a crystal that really has none."], "caution": "Some of these results are doubtful; see the notes after them.", "structure": {"cell": {"a": 7.081, "b": 12.268, "c": 7.906, "beta": 107.45}, "sites": [["K", "2a", 0, 0, 0], ["K", "4g", 0, 0.3373, 0], ["Sc", "4h", 0, 0.1672, 0.5], ["U", "2d", 0, 0.5, 0.5], ["Se", "4i", 0.2159, 0, 0.7015], ["Se", "8j", 0.2435, 0.3243, 0.7028]], "relaxed_in": "r²SCAN+rVV10", "before_relaxation": {"source": "a calculated one from the Alexandria database", "space_group": "C2/m", "cell": {"a": 7.088, "b": 12.278, "c": 8.034, "beta": 107.14}, "sites": [["K", "2a", 0, 0, 0], ["K", "4g", 0, 0.3352, 0], ["Sc", "4h", 0, 0.1669, 0.5], ["U", "2d", 0, 0.5, 0.5], ["Se", "4i", 0.2206, 0, 0.6999], ["Se", "8j", 0.2398, 0.327, 0.7003]]}}, "values": {"formation_energy_eV_per_atom": -1.791, "energy_above_hull_meV_per_atom": 13, "cohesive_energy_eV_per_atom": 4.58, "band_gap_eV": 0.29, "gap_is_direct": true, "least_direct_gap_eV": 0.29, "density_g_per_cm3": 4.66, "volume_Å3_per_atom": 27.3, "magnetic_order": "antiferromagnetic", "kind_of_order_is_decided_in_this_method": false, "net_moment_μB_per_formula_unit": 0.0, "dimensions_of_bonding": 3, "is_polar": false, "nearest_neighbours_Å": {"Sc–Se": 2.76, "U–Se": 2.92, "K–Se": 3.17}, "neighbours": {"K1": "6 Se (2 at 3.17 and 4 at 3.30 Å) [KSe₆ octahedron, angles 76 to 104°]", "K2": "6 Se (2 at 3.19, 2 at 3.28 and 2 at 3.31 Å) [KSe₆ octahedron, angles 76 to 105°]", "Sc": "6 Se at 2.76 Å [ScSe₆ octahedron, angles 84 to 92°]", "U": "6 Se at 2.92 Å [USe₆ octahedron, angles 85 to 95°]", "Se1": "2 Sc at 2.76 Å, 1 U at 2.92 Å and 3 K (1 at 3.17 and 2 at 3.28 Å)", "Se2": "2 Sc at 2.76 Å, 1 U at 2.92 Å and 3 K (1 at 3.19, 1 at 3.30 and 1 at 3.31 Å)"}, "shortest_distances_of_other_pairs_Å": {"K–K": 3.99}, "lowest_mixture_of_other_formulas": [{"formula": "KScSe2", "space_group": "R-3m", "share_of_atoms": 0.667, "formation_energy_eV_per_atom": -1.891, "structure_is_by_analogy": true}, {"formula": "KUSe2", "space_group": "R-3m", "share_of_atoms": 0.333, "formation_energy_eV_per_atom": -1.63, "structure_is_from": "Alexandria"}], "energy_above_that_mixture_meV_per_atom": 13}, "notes_on_the_results": {"notes": ["Through its 6 Se, Sc shares edges with 3 Sc and 3 U. Through its 6 Se, U shares edges with 6 Sc. That count leaves out K.", "The magnetic order is undecided, since the lowest states are too close to rank with confidence.", "The gap depends on the order: in r²SCAN+rVV10 and on the same k-points, another state, with a net moment of 3.0 μB per formula unit, has no gap.", "Its bands and formation energy have no values with spin–orbit coupling, since the further runs for that didn't find the crystal's gap again, even without the coupling. In r²SCAN+rVV10 their gaps are 0.19 eV with it and 0.19 eV without it, on their own k-mesh."]}, "run_times": {"relaxation_and_ground_state": ["The learned potential PET-OMat, first guess at the structure, which DFT may not use (12 atoms): 8 s on 4 vCPUs (AMD EPYC).", "r²SCAN+rVV10 single point (12 atoms, 30 k-points, spin-polarised): 2.7 min on 4 vCPUs (Intel Xeon).", "r²SCAN+rVV10 single point, 11 runs (spin-polarised): from 15 s (12 atoms, 100 k-points, light settings) to 3.8 min (24 atoms, 50 k-points, light settings) on 16 vCPUs, summing to 15 min.", "r²SCAN+rVV10 relaxation (12 atoms, 63 k-points, spin-polarised, 6 steps): 4.0 min on 16 vCPUs (Intel Xeon).", "r²SCAN+rVV10 single point, 5 runs: from 8 s (12 atoms, 100 k-points, light settings) to 12 min (24 atoms, 144 k-points, spin-polarised) on 16 vCPUs, summing to 22 min.", "r²SCAN+rVV10 single point with band energies, 3 runs (24 atoms, spin-polarised): from 37 s (18 k-points, bands at 12 k-points) to 8.8 min (144 k-points, bands at 36 k-points) on 16 vCPUs, summing to 18 min.", "r²SCAN+rVV10+SOC single point with band energies (24 atoms, 18 k-points, bands at 12 k-points): 4.7 min on 16 vCPUs (AMD EPYC).", "Together these used 17 vCPU-hours."]}}